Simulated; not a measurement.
{"formula": "LiLaGe2", "space_group": "Pnma", "property": "optical response and colour of a metal", "method": {"name": "r²SCAN", "program": "dft", "known_error": "In our tests on 21 metals, its reflectance near 633 nm missed the measured one by 4 percentage points in the median, but by 19 to 28 in copper, TiN and AuAl₂, and in an earlier test by 38 in VN."}, "notes": ["The spectrum is that of independent particles, without local fields or spin–orbit coupling. The free electrons' damping isn't calculated, but taken as 0.1 eV. The transitions between bands are smeared by 0.1 eV, and their lifetimes, which would smooth peaks and dips, are left out.", "A reflectance is a flat surface's at normal incidence, and the colour is that of its mirror reflection in daylight. They and ε are means over polarisations. The film is free-standing and has that mean ε, and the sunlight is AM1.5G. The sphere is far smaller than the wavelength, and a value for a range is a mean over photon energy. The dip is the lowest clear local minimum from 390 to 750 nm, and its place is only rough.", "r²SCAN misplaces the f levels of La, so the transitions from or to them are unreliable.", "The lowest plasmon is taken as the first energy at which ε₁ rises through zero with an ε₂ under 2, or under 5 if that zero is sharp. The strongest peak of energy loss can lie far higher. Over 8 eV ε₁ often grazes zero, so the plasmon can be many eV wide, and another zero could have counted. Its energy hasn't been tested against measurement."], "caution": "The crystal's structure or ground state is in some doubt; see the notes after the results.", "values": {"unscreened_plasma_energy_of_free_electrons_eV": 2.04, "least_unscreened_plasma_energy_over_polarisations_eV": 1.57, "polarisation_of_plasmon_and_onset": "along b", "lowest_plasmon_eV": 13.77, "interband_onset_eV": null, "reflectance_percent": {"450 nm": 48, "550 nm": 45, "633 nm": 45, "650 nm": 44}, "permittivity_at_633_nm": {"ε1": 12, "ε2": 16}, "dip_in_reflectance": {"wavelength_nm": 720, "reflectance_percent": 42}, "interband_ε2": {"0.5 eV": 17, "0.75 eV": 20, "1 eV": 18, "1.25 eV": 17, "1.5 eV": 16, "2 eV": 16, "3 eV": 19, "5 eV": 7.9}, "colour_CIELAB": {"L*": 73, "a*": 1, "b*": -3, "C*": 3}, "sunlight_absorbed_by_an_opaque_piece_percent": 54, "daylight_through_a_10_nm_film_percent": 26, "width_of_hyperbolic_range_eV": 0.0, "absorption_of_a_small_sphere_in_water_um2_per_um3": {"400 to 700 nm": 10, "700 to 1350 nm": 4.7}, "mean_interband_ε2_from_800_to_2500_nm": 18}, "structure": {"cell": {"a": 7.907, "b": 4.012, "c": 10.915}, "sites": [["Li", "4c", 0.0064, 0.25, 0.1113], ["La", "4c", 0.3613, 0.25, 0.8662], ["Ge", "4c", 0.282, 0.25, 0.5706], ["Ge", "4c", 0.3394, 0.25, 0.1815]], "relaxed_in": "r²SCAN", "starting_structure": "a measured one from the Crystallography Open Database"}, "ground_state": {"method": "r²SCAN", "program": "dft", "energy_above_hull_meV_per_atom": 0, "magnetic_order": "none"}, "notes_on_the_results": {"notes": ["The free electrons' plasma energy is 2.04 eV (1.7 along a, 2.7 along b and 1.6 along c). The plasmon is given for light polarised along b, where the crystal conducts best. That polarisation's ε₁ first rises through zero at 0.45 eV, but with an ε₂ of 27 that is too damped to count as a plasmon. The lowest zero that is sharp, or has little loss, is the plasmon at 13.77 eV.", "Up to 8 eV, the mean ε₂ of the transitions between bands has local peaks of 21 at 0.7 eV and 19 at 2.9 eV. For light polarised along b, the ε₂ of the transitions between bands is already over 1 at 0.3 eV, the lowest energy that is looked at, so no onset is given. A clear window, in which it stays under 1 just above the plasmon, is looked for only where the plasmon lies under 5 eV.", "At 633 nm, depending on the polarisation, it reflects 44% along a, 48% along b and 42% along c, a contrast of 7 points by the unrounded values.", "The absorption of a small sphere of it in water has no strong, clear peak between 0.5 and 5 eV, but rises to 67 μm² per μm³ by 5 eV. The sphere's plasmon needs ε₁ near −3.5 and a small ε₂.", "From 3.08 eV to 3.96 eV, ε₁ is negative for one polarisation and positive for another, and that is the widest of several such stretches. But to count as hyperbolic it has to be larger in size than ε₂ in both, and no such range is 0.05 eV wide. Within that stretch it comes nearest at 3.44 eV, where ε is 1.2 + 12i along a, −8.0 + 21i along b and 5.7 + 15i along c.", "The remaining notes are on the crystal's structure and ground state.", "Learned potentials relaxed some other structures of this formula and put them higher, and DFT didn't calculate them, so one may still be lower."]}, "run_times": {"this_property": ["r²SCAN single point with independent-particle optics (16 atoms, 168 k-points, 146 empty bands): 63 min on 4 vCPUs (AMD EPYC)."]}}